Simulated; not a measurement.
{"material": "amorphous SiO₂/largely crystalline HfO₂ with an oxide layer of 75% Li and 25% Ga", "family": "dipole layers between amorphous silica and largely crystalline hafnia", "design": {"dopant": "Li", "codopant": "Ga", "share": 25}, "added_cations_1e14_per_cm2": {"Ga": 1.81, "Li": 5.44}, "method": "Learned potentials made this structure. NEP89 quenched the two films, and PET-MAD relaxed them, and then, with every mass set to 25 u, melted the middle of the stack at 5000 K, held it at 3200 K for 4.5 ps, cooled it to 1400 K in 9 ps and then to 100 K, and relaxed it. r²SCAN at 500 eV (PAW, Γ point, dipole correction) then relaxed it for up to 12 steps, towards 0.12 eV/Å. Atoms tagged 0 stayed where the potentials put them, and those tagged 2 moved as one body. The undoped stacks' and crystalline oxides' values were calculated beforehand in the DFT code, with the same PAW files. A threshold shift is the vacuum step of a blank, which is the same stack with a layer of HfO₂, less this stack's.", "check_against_measurements": "This method missed its check: for six elements, differences between mean shifts were 0.32 V off, where 0.25 was allowed and predicting no change gives 0.44. That supports a large change's direction, and not its size. The other quantities are unchecked. No measured shift was compared for Ga. No measured shift was compared for Li.", "limits": "There is no silicon channel, gate metal or fixed charge, and the layer was put at the interface by hand. The potentials have no explicit long-range electrostatics. PET-MAD's energies favour large dipoles more than r²SCAN's do, so it probably exaggerates differences between layers. The slab's free faces can set its gap. The melt's height is fixed by an assumed volume for each oxide, which the added thickness mostly repeats.", "note": "This is one small glass. Its step scatters from glass to glass by 0.6 to 1.2 V, depending on the layer, so only the mean of many is a prediction. A state's shares are as the DFT code divides it among the atoms, and another division would give other shares.", "zero_of_the_shifts": "The blank only adds HfO₂ to HfO₂, which should shift nothing, yet its vacuum step lies 0.26 ± 0.05 V from that of the stack with no layer, for an unknown cause. So the zero of these shifts is unsure by about that much, and those from the blank were mostly more negative than the measured ones.", "threshold_shift_of_all_cells_V": {"mean": -0.715, "standard_error": 0.075, "cells": 126, "mean_from_the_stack_with_no_layer": -0.449}, "r2SCAN": {"vacuum_step_hafnia_less_silica_eV": -2.145, "slab_gap_eV": 3.053, "highest_filled_state_shares": {"O": 0.93, "Si": 0.05, "Hf": 0.0, "Li": 0.02, "Ga": 0.0}, "lowest_empty_state_shares": {"O": 0.4, "Si": 0.0, "Hf": 0.6, "Li": 0.0, "Ga": 0.0}, "threshold_shift_V": 0.25, "largest_force_left_eV_per_angstrom": 0.061, "dopants": {"Ga": {"effective_coordination_number": 3.78, "oxygen_bond_angstrom": 1.843, "share_of_its_oxygens_on_Si": 0.57, "share_of_its_oxygens_on_Hf": 0.43}, "Li": {"effective_coordination_number": 3.43, "oxygen_bond_angstrom": 1.957, "share_of_its_oxygens_on_Si": 0.61, "share_of_its_oxygens_on_Hf": 0.5}}, "Si_O_Si_bridges": 42, "oxygens_on_one_Si": 12, "O_O_bonds": 0}, "structure_from_the_learned_potentials": {"cell_angstrom": [10.5, 10.5, 28.0], "elements": "O O O O Si Si O Si Si Si Si O O Si O O O O Si O O O Si O O O Si Si O Si Si Si Si O O O O Si O O O Si O Si O O O O Si O O O O O O Si Si O Si O O O O O Si O O O O Si O O Hf O O O O O O O O O O O O O O Hf O Hf O Hf O O Hf O O O O O Hf Hf O Hf O O O O O Hf O Hf Hf Hf O Hf O Hf O Hf O O O O O O Hf Hf Hf O Hf O O O Hf Hf Hf O O O O Hf Hf O O O Li Li Li O Li O Li O O Ga Ga Li", "tags": "11100110101111110100100100100100010101110111101110000011010011101010010111211112112221122211221212112121222222211222121212121112221211212112111211111111111111", "positions_angstrom": [[1.593, 3.014, 10.064], [9.199, 0.718, 13.829], [2.81, 2.512, 12.429], [1.158, 9.436, 7.44], [10.282, 9.322, 8.247], [6.154, 2.802, 13.763], [6.124, 1.406, 12.935], [3.871, 9.848, 6.755], [1.798, 2.032, 11.266], [7.702, 5.45, 6.706], [3.646, 0.235, 9.67], [4.353, 7.013, 11.087], [1.378, 5.297, 11.437], [7.505, 4.688, 11.621], [0.006, 6.533, 14.03], [0.355, 1.835, 12.002], [6.388, 6.367, 6.507], [9.799, 7.611, 11.697], [8.786, 3.986, 9.099], [4.925, 8.612, 6.585], [10.208, 4.632, 9.419], [4.45, 1.598, 9.076], [5.206, 7.167, 7.268], [6.577, 3.98, 12.743], [5.641, 7.363, 8.833], [8.546, 9.056, 5.667], [3.488, 8.271, 11.542], [4.771, 2.083, 7.563], [7.656, 3.997, 5.972], [1.22, 4.602, 10.05], [1.164, 9.407, 5.829], [3.706, 4.853, 8.163], [9.131, 0.048, 6.07], [4.818, 4.953, 9.369], [3.899, 6.18, 7.227], [7.962, 3.637, 10.459], [9.299, 10.493, 7.699], [9.959, 0.567, 12.348], [6.358, 9.222, 12.826], [7.083, 2.667, 15.061], [9.624, 7.906, 7.786], [9.337, 6.668, 12.969], [2.161, 2.609, 15.086], [6.758, 8.256, 14.078], [4.186, 9.678, 10.904], [0.422, 7.996, 5.421], [1.961, 8.157, 11.039], [6.681, 5.92, 10.951], [5.401, 6.306, 10.057], [3.931, 3.467, 7.331], [6.352, 2.299, 7.431], [4.395, 0.877, 6.52], [0.125, 0.099, 5.363], [2.744, 9.601, 5.57], [8.644, 0.637, 16.797], [0.428, 8.636, 11.212], [9.46, 7.758, 6.15], [8.822, 5.265, 12.336], [7.792, 2.586, 6.777], [8.871, 6.288, 5.93], [4.596, 3.075, 14.256], [7.212, 9.31, 15.219], [6.076, 7.71, 17.105], [8.246, 1.367, 5.788], [3.84, 7.663, 14.728], [8.867, 2.793, 7.988], [2.323, 0.7, 10.481], [2.251, 5.004, 8.862], [7.91, 5.144, 8.312], [3.217, 2.148, 13.975], [3.472, 9.816, 8.343], [10.49, 9.34, 9.829], [1.996, 2.57, 17.159], [3.115, 6.315, 15.287], [1.491, 9.501, 22.634], [8.687, 7.657, 17.019], [1.114, 7.673, 17.014], [8.466, 4.316, 17.07], [3.238, 6.172, 18.734], [6.734, 6.002, 22.637], [3.204, 9.331, 18.786], [3.326, 4.212, 17.01], [1.806, 7.75, 20.817], [9.549, 9.506, 22.584], [9.545, 6.01, 22.592], [8.0, 7.303, 13.703], [0.658, 0.977, 16.803], [5.586, 0.753, 22.205], [4.336, 4.26, 20.624], [8.178, 6.006, 21.115], [5.756, 9.55, 18.812], [4.69, 7.818, 18.6], [4.336, 0.753, 20.619], [7.061, 4.255, 20.821], [7.251, 6.029, 17.471], [7.06, 0.754, 20.821], [0.511, 5.955, 18.721], [4.292, 6.013, 22.582], [5.788, 5.996, 18.92], [0.519, 2.514, 18.743], [5.59, 4.254, 22.209], [4.628, 0.793, 18.502], [7.06, 7.755, 20.823], [4.648, 4.278, 18.526], [1.809, 0.753, 20.817], [9.588, 0.754, 20.631], [9.548, 2.504, 22.586], [6.735, 9.505, 22.637], [1.806, 4.257, 20.811], [2.924, 9.502, 21.101], [4.293, 9.505, 22.574], [9.842, 0.826, 18.537], [1.887, 9.64, 16.995], [0.343, 0.752, 22.212], [9.587, 4.257, 20.632], [5.585, 7.754, 22.209], [0.678, 9.516, 15.258], [0.344, 4.253, 22.213], [8.496, 6.017, 19.037], [0.341, 7.751, 22.215], [0.493, 9.588, 18.542], [1.49, 5.999, 22.635], [8.474, 9.542, 18.942], [1.49, 2.506, 22.628], [6.023, 0.712, 16.943], [3.227, 2.52, 18.953], [7.15, 2.643, 17.064], [2.926, 6.004, 21.104], [8.176, 9.504, 21.113], [4.293, 2.505, 22.573], [9.888, 4.231, 18.502], [6.734, 2.504, 22.633], [5.744, 2.562, 18.605], [3.239, 0.794, 17.016], [8.178, 2.504, 21.111], [10.005, 7.746, 18.526], [2.925, 2.506, 21.099], [5.971, 4.446, 16.888], [8.435, 2.421, 18.86], [9.588, 7.751, 20.631], [0.764, 4.252, 16.899], [1.963, 5.845, 17.141], [7.203, 9.488, 17.262], [4.335, 7.753, 20.621], [5.435, 7.369, 14.482], [0.51, 9.811, 12.377], [4.777, 0.018, 12.696], [4.455, 0.108, 15.595], [10.364, 7.733, 15.41], [3.543, 8.815, 15.859], [4.34, 4.636, 15.443], [8.647, 0.296, 11.467], [1.321, 5.52, 13.176], [3.355, 8.29, 13.219], [3.528, 0.57, 14.014], [7.438, 0.193, 12.804], [9.938, 0.335, 15.469], [2.016, 9.786, 13.825]]}, "structure_after_r2SCAN": {"cell_angstrom": [10.5, 10.5, 28.0], "elements": "O O O O Si Si O Si Si Si Si O O Si O O O O Si O O O Si O O O Si Si O Si Si Si Si O O O O Si O O O Si O Si O O O O Si O O O O O O Si Si O Si O O O O O Si O O O O Si O O Hf O O O O O O O O O O O O O O Hf O Hf O Hf O O Hf O O O O O Hf Hf O Hf O O O O O Hf O Hf Hf Hf O Hf O Hf O Hf O O O O O O Hf Hf Hf O Hf O O O Hf Hf Hf O O O O Hf Hf O O O Li Li Li O Li O Li O O Ga Ga Li", "tags": "11100110101111110100100100100100010101110111101110000011010011101010010111211112112221122211221212112121222222211222121212121112221211212112111211111111111111", "positions_angstrom": [[1.534, 2.947, 9.968], [9.309, 0.716, 13.644], [3.101, 2.658, 12.218], [1.158, 9.436, 7.44], [10.282, 9.322, 8.247], [6.31, 2.823, 13.608], [6.275, 1.459, 12.731], [3.871, 9.848, 6.755], [1.97, 2.089, 11.209], [7.702, 5.45, 6.706], [3.701, 0.224, 9.649], [4.437, 6.972, 11.107], [1.404, 5.176, 11.436], [7.57, 4.739, 11.574], [0.164, 6.488, 13.962], [0.663, 1.84, 12.152], [6.388, 6.367, 6.507], [9.955, 7.533, 11.608], [8.786, 3.986, 9.099], [4.925, 8.612, 6.585], [10.204, 4.645, 9.408], [4.45, 1.598, 9.076], [5.206, 7.167, 7.268], [6.573, 4.093, 12.66], [5.641, 7.363, 8.833], [8.546, 9.056, 5.667], [3.591, 8.274, 11.45], [4.771, 2.083, 7.563], [7.656, 3.997, 5.972], [1.214, 4.556, 10.02], [1.164, 9.407, 5.829], [3.706, 4.853, 8.163], [9.131, 0.048, 6.07], [4.837, 4.945, 9.361], [3.899, 6.18, 7.227], [7.987, 3.627, 10.462], [9.299, 10.493, 7.699], [10.147, 0.615, 12.214], [6.628, 9.264, 12.513], [7.343, 2.714, 14.819], [9.624, 7.906, 7.786], [9.495, 6.636, 12.902], [2.298, 2.73, 14.822], [6.954, 8.364, 13.833], [4.308, 9.654, 10.816], [0.422, 7.996, 5.421], [2.076, 8.138, 10.93], [6.791, 5.97, 10.868], [5.455, 6.29, 10.035], [3.931, 3.467, 7.331], [6.352, 2.299, 7.431], [4.395, 0.877, 6.52], [0.125, 0.099, 5.363], [2.744, 9.601, 5.57], [8.858, 0.753, 16.546], [0.543, 8.598, 11.134], [9.46, 7.758, 6.15], [8.894, 5.248, 12.322], [7.792, 2.586, 6.777], [8.871, 6.288, 5.93], [4.788, 3.045, 14.197], [7.315, 9.477, 14.946], [6.316, 7.845, 16.82], [8.246, 1.367, 5.788], [4.049, 7.772, 14.552], [8.867, 2.793, 7.988], [2.424, 0.69, 10.516], [2.251, 5.004, 8.862], [7.91, 5.144, 8.312], [3.394, 2.222, 13.775], [3.472, 9.816, 8.343], [10.542, 9.338, 9.808], [2.207, 2.706, 16.891], [3.334, 6.418, 15.084], [1.739, 9.651, 22.338], [8.932, 7.83, 16.721], [1.347, 7.815, 16.771], [8.688, 4.45, 16.788], [3.472, 6.307, 18.456], [6.982, 6.153, 22.341], [3.431, 9.503, 18.538], [3.539, 4.337, 16.735], [2.054, 7.901, 20.521], [9.797, 9.656, 22.288], [9.793, 6.16, 22.296], [8.206, 7.378, 13.624], [0.87, 1.112, 16.542], [5.834, 0.904, 21.91], [4.584, 4.411, 20.328], [8.426, 6.157, 20.819], [5.979, 9.682, 18.52], [4.903, 7.97, 18.281], [4.584, 0.904, 20.323], [7.309, 4.406, 20.525], [7.481, 6.17, 17.166], [7.308, 0.905, 20.525], [0.737, 6.088, 18.45], [4.54, 6.163, 22.286], [6.023, 6.146, 18.614], [0.747, 2.659, 18.471], [5.838, 4.405, 21.913], [4.85, 0.944, 18.217], [7.308, 7.905, 20.528], [4.879, 4.431, 18.229], [2.057, 0.904, 20.521], [9.836, 0.905, 20.335], [9.796, 2.655, 22.29], [6.983, 9.655, 22.341], [2.054, 4.407, 20.516], [3.172, 9.653, 20.805], [4.541, 9.656, 22.278], [10.067, 0.966, 18.262], [2.109, 9.779, 16.757], [0.591, 0.903, 21.916], [9.835, 4.407, 20.336], [5.833, 7.904, 21.914], [0.899, 9.633, 15.031], [0.592, 4.404, 21.917], [8.73, 6.177, 18.731], [0.589, 7.902, 21.919], [0.727, 9.739, 18.288], [1.738, 6.15, 22.339], [8.707, 9.683, 18.665], [1.738, 2.657, 22.332], [6.235, 0.861, 16.68], [3.462, 2.661, 18.669], [7.373, 2.778, 16.81], [3.174, 6.155, 20.808], [8.424, 9.655, 20.817], [4.541, 2.656, 22.277], [10.114, 4.374, 18.207], [6.982, 2.655, 22.337], [5.972, 2.718, 18.335], [3.457, 0.935, 16.736], [8.426, 2.655, 20.816], [10.236, 7.89, 18.239], [3.173, 2.656, 20.803], [6.192, 4.587, 16.586], [8.666, 2.564, 18.579], [9.836, 7.902, 20.335], [0.977, 4.391, 16.619], [2.176, 5.973, 16.878], [7.418, 9.632, 16.985], [4.583, 7.903, 20.325], [5.62, 7.486, 14.216], [0.597, 9.784, 12.275], [4.947, 0.042, 12.507], [4.688, 0.232, 15.351], [10.567, 7.859, 15.19], [3.825, 8.883, 15.744], [4.588, 4.755, 15.185], [8.878, 0.515, 11.241], [1.401, 5.306, 13.188], [3.471, 8.408, 13.109], [3.658, 0.634, 13.794], [7.624, 0.291, 12.532], [10.151, 0.446, 15.235], [2.153, 9.893, 13.569]]}, "run_times": ["melt and quench of 2 cells with the learned potential PET-MAD, 64 runs (158 atoms): 2,067 to 6,569 s each on 4 vCPUs (AMD EPYC, Intel Xeon).", "r²SCAN relaxation, 126 runs (158 atoms): 96 to 869 s each on 16 vCPUs (AMD EPYC, Intel Xeon).", "HSE06 single point, 4 runs (158 atoms): 362 to 880 s each on 16 vCPUs (AMD EPYC, Intel Xeon)."]}